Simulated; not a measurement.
{"material": "amorphous Sb₂₄Ge₁₈S₅₈", "nominal_atomic_percent": {"Ge": 18.0, "S": 58.0, "Sb": 24.0}, "how_its_cells_were_made": "A learned potential (a NEP) cooled 6 melts of about 100 atoms (starting temperature 1200 K) at 0.7 K/ps, under 0.3 GPa, and another, PET-MAD, annealed them. VASP, in r²SCAN+rVV10 without spin, then relaxed each glass's atoms and volume at 0 K. The melts were cooled under a load, which was chosen to bring six trial glasses near their measured densities. So fast a quench leaves more disorder than a real glass has, and the composition may really crystallise or unmix.", "cell": "Number 1 of 6. One cell's values scatter about the glass's.", "atoms_in_the_cell": {"Ge": 18, "S": 58, "Sb": 24}, "structure": {"method": "A learned potential's quench, last relaxed in r²SCAN+rVV10 by our DFT code.", "cubic_cell_side_angstrom": 14.014, "positions_angstrom": {"Ge": [[7.71, 2.31, 10.82], [2.17, 1.18, 7.86], [4.57, 7.94, 6.13], [13.77, 11.25, 3.03], [9.28, 6.67, 6.02], [5.83, 2.15, 7.93], [4.33, 6.32, 0.36], [6.37, 5.48, 7.62], [3.91, 13.81, 1.09], [7.96, 1.27, 13.02], [3.35, 10.6, 10.98], [11.42, 8.1, 11.28], [10.07, 13.68, 6.48], [9.3, 10.36, 5.42], [1.65, 9.8, 5.75], [13.36, 5.44, 9.88], [10.02, 5.31, 2.84], [1.38, 13.94, 13.49]], "S": [[2.41, 7.71, 5.55], [3.14, 11.18, 13.13], [6.01, 7.9, 11.31], [13.63, 3.85, 8.39], [0.84, 7.06, 9.43], [7.61, 11.03, 6.7], [5.39, 10.98, 1.8], [13.86, 1.68, 13.6], [7.86, 7.08, 7.81], [1.62, 11.34, 1.81], [5.97, 7.57, 1.2], [13.66, 5.74, 4.67], [13.79, 4.72, 11.93], [6.26, 0.39, 6.67], [5.11, 5.3, 9.41], [9.28, 1.55, 9.4], [5.69, 1.67, 10.08], [10.7, 5.15, 6.78], [7.76, 13.65, 1.86], [2.6, 3.77, 10.51], [10.06, 0.42, 12.88], [8.7, 10.25, 3.25], [12.97, 4.65, 1.3], [13.45, 13.39, 3.68], [9.7, 1.37, 5.13], [8.16, 4.48, 10.94], [5.79, 8.98, 4.63], [3.77, 2.73, 7.09], [1.45, 2.62, 2.81], [12.05, 0.36, 7.46], [3.03, 11.25, 4.88], [13.7, 9.72, 4.68], [12.75, 9.69, 10.4], [3.87, 2.18, 0.42], [4.45, 8.93, 8.13], [2.57, 0.38, 11.36], [9.26, 8.65, 11.51], [5.13, 4.87, 12.91], [2.79, 7.6, 13.38], [1.07, 1.34, 5.91], [10.44, 8.61, 6.16], [1.12, 10.2, 7.91], [8.26, 6.14, 4.19], [13.78, 12.42, 12.6], [11.3, 6.37, 9.84], [8.03, 3.02, 0.43], [3.21, 5.53, 2.08], [7.42, 3.55, 7.3], [4.48, 0.19, 3.4], [11.07, 7.39, 2.68], [12.24, 7.65, 13.29], [3.14, 13.21, 8.04], [5.41, 11.39, 10.46], [9.6, 11.31, 13.85], [12.27, 10.5, 1.65], [4.99, 5.74, 5.9], [10.94, 11.87, 5.44], [10.11, 11.7, 9.5]], "Sb": [[3.85, 3.1, 2.71], [0.84, 2.13, 10.05], [9.0, 8.96, 13.98], [0.03, 13.18, 6.02], [1.67, 12.55, 10.0], [11.75, 4.19, 4.8], [13.29, 8.57, 8.25], [2.92, 4.88, 8.34], [13.39, 6.92, 2.57], [6.44, 13.2, 13.84], [8.29, 12.9, 8.32], [11.17, 1.52, 11.02], [0.8, 10.46, 13.63], [10.17, 11.96, 2.12], [1.33, 3.41, 0.47], [6.45, 12.74, 3.77], [6.56, 9.46, 9.42], [12.11, 13.03, 9.68], [3.91, 9.53, 3.1], [7.25, 1.37, 4.6], [6.07, 9.55, 13.67], [3.53, 7.77, 11.02], [7.58, 5.1, 13.24], [11.76, 5.22, 13.25]]}}, "density": {"method": "The volume that VASP's r²SCAN+rVV10 gave after the learned potential's quench.", "known_error": "It was about 4% under the measured density in 32 chalcogenide glasses and films.", "g_per_cm3": 3.67}, "thermal_conductivity": {"method": "Calculated by the harmonic theory of Allen and Feldman, in r²SCAN+rVV10 without spin, by our plane-wave PAW DFT code. That relaxed the cell's atoms again at its volume, to 0.003 eV/Å, and found its force constants by perturbation theory, at 300 eV and Γ. They were interpolated to 4×4×4 wavevectors, with the long-ranged forces of the Born charges. A mode's diffusivity sums its couplings to the others by the heat flux, and we gave that sum's delta function a Gaussian's standard deviation of 0.51 meV, which is four spacings of the lower half of the modes. The modes have Bose–Einstein statistics, and the structure is frozen at every temperature. Anharmonicity, the long free paths of sound waves, any electrons' heat and a film's interfaces are left out.", "known_error": "It usually reads low, and it failed its check on changes. For about 35 chalcogenide glasses and films at room temperature, it gave a median of about 0.75 of the measured value, and 0.6 to 1.15 for eight in ten. Most bulk selenides read about 0.7, as did Ge₂Sb₂Te₅, the best-measured film, while one laboratory's films and two Te-rich glasses mostly read high. It followed the changes among bulk Ge–Ga–Se glasses, but among like tellurides it did worse than assuming none. Other temperatures are unchecked, and many such glasses soften or crystallise below 600 K.", "at_300_k_w_per_m_k": 0.186, "along_x_y_and_z_at_300_k_w_per_m_k": [0.18, 0.193, 0.185], "by_temperature_w_per_m_k": {"100 K": 0.152, "150 K": 0.169, "200 K": 0.178, "250 K": 0.183, "300 K": 0.186, "400 K": 0.189, "500 K": 0.191, "600 K": 0.192}}, "dielectric_response": {"method": "Perturbation theory in r²SCAN+rVV10 by our DFT code, on one shifted k-point, with the ions' part from the harmonic modes at Γ. One soft mode can dominate that part in a cell.", "known_error": "These weren't checked against measurements, and defect levels in a quenched cell's gap can inflate them. In 99 chalcogenide cells the electronic constant was a median 6% above that of a method in VASP, and the static one 9%. In this cell, the program warned that the k-points may be too few for this response.", "electronic_dielectric_constant": 7.82, "static_dielectric_constant": 16.3, "mean_born_charges_e": {"Ge": 2.54, "S": -1.85, "Sb": 2.57}}, "run_times": ["r²SCAN+rVV10 relaxation, perturbation theory with a field and Allen–Feldman sums in our DFT code (100 atoms): 682 s on 16 vCPUs (AMD EPYC)."]}